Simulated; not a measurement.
{"series": "Ions by the loss of X from CoX3, in the gas", "what_changes": "the ligand X", "about": "These values are gathered from the members' own records, and the series may have further members that aren't given here. A pair of members is compared in the methods that have both. The methods disagree on it if two put it in opposite orders, each by more than any stated margin, and it's otherwise too close to tell if one is within that margin. Signs are counted likewise. A percentage is null where the mean size is within the margin. Agreement between methods doesn't show that they're right.", "quantities": [{"quantity": "the threshold at 0 K of dissociative attachment, with the electron on what is lost, in eV", "methods_and_checks": ["A threshold is the least energy that an electron has to bring for the parts at rest, with no barrier or resonance calculated, and a negative one means that the step gives out energy. Single points in PySCF, in a triple-zeta basis with diffuse functions (quadruple zeta for CCSD(T)), on ωB97X-D3(BJ) structures, with a shared spin–orbit shift and, unless the value is vertical, zero-point energy. A member may never have been made. Each ion has the lowest form that any start reached. Other isomers weren't searched for, and may lie lower. Thresholds of attachment aren't checked against measurements."], "members": [{"member": "e⁻ + CoF3 → CoF2 + F⁻ (X = F)", "ωB97M-V": -0.43, "PBE0-D3(BJ)": -0.22, "r²SCAN-D4": 0.39, "B2GP-PLYP-D3(BJ)": -0.58, "CCSD(T)": -0.22}, {"member": "e⁻ + CoCl3 → CoCl2 + Cl⁻ (X = Cl)", "ωB97M-V": -1.98, "PBE0-D3(BJ)": -1.58, "r²SCAN-D4": -1.04, "B2GP-PLYP-D3(BJ)": -1.86, "CCSD(T)": -1.7}, {"member": "e⁻ + CoBr3 → CoBr2 + Br⁻ (X = Br)", "ωB97M-V": -2.21, "PBE0-D3(BJ)": -1.78, "r²SCAN-D4": -1.23, "B2GP-PLYP-D3(BJ)": -1.93, "CCSD(T)": -1.91}, {"member": "e⁻ + CoI3 → CoI2 + I⁻ (X = I)", "note": "ωB97M-V is 0.41 eV from CCSD(T) for this value, so the main value is unsure. CCSD(T) is unsure, since its triples move it by 0.61 eV for this value.", "ωB97M-V": -2.42, "PBE0-D3(BJ)": -1.95, "r²SCAN-D4": -1.42, "B2GP-PLYP-D3(BJ)": -1.87, "CCSD(T)": -2.02}, {"member": "e⁻ + Co(OAc)3 → Co(OAc)2 + OAc⁻ (X = OAc, acetato)", "ωB97M-V": -1.01, "PBE0-D3(BJ)": -1.12, "r²SCAN-D4": -0.2, "B2GP-PLYP-D3(BJ)": -1.32}, {"member": "e⁻ + Co(acac)3 → Co(acac)2 + acac⁻ (X = acac, acetylacetonato)", "ωB97M-V": -0.9, "PBE0-D3(BJ)": -1.11, "r²SCAN-D4": -0.13, "B2GP-PLYP-D3(BJ)": -1.19}], "agreement": {"margin": 0.05, "all methods": {"on_each_member's_sign": {"agree": 5, "disagree": 1}, "on_each_pair's_order": {"agree": 12, "disagree": 1, "too_close_to_tell": 2}}, "PBE0-D3(BJ) against ωB97M-V": {"on_each_member's_sign": {"agree": 6, "disagree": 0}, "on_each_pair's_order": {"agree": 14, "disagree": 0, "too_close_to_tell": 1}, "mean_difference": 0.198, "mean_absolute_difference_as_percent_of_the_mean_size": 20.4, "mean_absolute_difference_in_changes_between_members_as_percent_of_their_mean_size": 35.1}, "r²SCAN-D4 against ωB97M-V": {"on_each_member's_sign": {"agree": 5, "disagree": 1}, "on_each_pair's_order": {"agree": 15, "disagree": 0}, "mean_difference": 0.887, "mean_absolute_difference_as_percent_of_the_mean_size": 59.4, "mean_absolute_difference_in_changes_between_members_as_percent_of_their_mean_size": 12.0}, "B2GP-PLYP-D3(BJ) against ωB97M-V": {"on_each_member's_sign": {"agree": 6, "disagree": 0}, "on_each_pair's_order": {"agree": 13, "disagree": 1, "too_close_to_tell": 1}, "mean_difference": 0.0333, "mean_absolute_difference_as_percent_of_the_mean_size": 19.0, "mean_absolute_difference_in_changes_between_members_as_percent_of_their_mean_size": 42.3}, "CCSD(T) against ωB97M-V": {"on_each_member's_sign": {"agree": 4, "disagree": 0}, "on_each_pair's_order": {"agree": 6, "disagree": 0}, "mean_difference": 0.297, "mean_absolute_difference_as_percent_of_the_mean_size": 16.9, "mean_absolute_difference_in_changes_between_members_as_percent_of_their_mean_size": 9.5}}}, {"quantity": "the threshold at 0 K of dissociative ionisation, in eV", "methods_and_checks": ["A threshold is the least energy that an electron has to bring for the parts at rest, with no barrier or resonance calculated, and a negative one means that the step gives out energy. Single points in PySCF, in a triple-zeta basis with diffuse functions (quadruple zeta for CCSD(T)), on ωB97X-D3(BJ) structures, with a shared spin–orbit shift and, unless the value is vertical, zero-point energy. A member may never have been made. Each ion has the lowest form that any start reached. Other isomers weren't searched for, and may lie lower. The check that follows covers only the members that are marked as within it. On 16 measured thresholds of dissociative ionisation (of halomethanes, three hydrides and three carbonyls), ωB97M-V is off by a mean of 0.25 eV (2.1%), which passes the limit of 3% that was set beforehand, as do its trends."], "members": [{"member": "e⁻ + CoF3 → CoF2⁺ + F + 2 e⁻ (X = F)", "ωB97M-V": 14.16, "PBE0-D3(BJ)": 14.02, "r²SCAN-D4": 14.2, "B2GP-PLYP-D3(BJ)": 14.11, "CCSD(T)": 14.28}, {"member": "e⁻ + CoCl3 → CoCl2⁺ + Cl + 2 e⁻ (X = Cl)", "ωB97M-V": 12.43, "PBE0-D3(BJ)": 12.33, "r²SCAN-D4": 12.49, "B2GP-PLYP-D3(BJ)": 12.27, "CCSD(T)": 12.43}, {"member": "e⁻ + CoBr3 → CoBr2⁺ + Br + 2 e⁻ (X = Br)", "note": "The triplet of CoBr2⁺ lies too close to its quintet to be sure of its spin.", "ωB97M-V": 11.48, "PBE0-D3(BJ)": 11.44, "r²SCAN-D4": 11.63, "B2GP-PLYP-D3(BJ)": 11.35, "CCSD(T)": 11.53}, {"member": "e⁻ + CoI3 → CoI2⁺ + I + 2 e⁻ (X = I)", "note": "The methods disagree on the spin of CoI2⁺: the triplet is lower in ωB97M-V, by up to 0.15 eV. The relaxed CoI2⁺ is taken as the quintet in every method. The spin–orbit shift, which is only rough for a transition metal's ions, is 0.39 eV for this value.", "ωB97M-V": 10.19, "PBE0-D3(BJ)": 10.27, "r²SCAN-D4": 10.41, "B2GP-PLYP-D3(BJ)": 10.05, "CCSD(T)": 10.36}, {"member": "e⁻ + Co(OAc)3 → Co(OAc)2⁺ + OAc + 2 e⁻ (X = OAc, acetato)", "note": "ωB97M-V lies 0.37 eV outside the other functionals' range for this value, so the main value is unsure. In smaller compounds of transition metals where it did so, CCSD(T) usually lay towards the others. In B2GP-PLYP-D3(BJ), Co(OAc)2⁺ slid away from the electronic state that it started in.", "ωB97M-V": 11.07, "PBE0-D3(BJ)": 10.44, "r²SCAN-D4": 10.62, "B2GP-PLYP-D3(BJ)": 10.7}, {"member": "e⁻ + Co(acac)3 → Co(acac)2⁺ + acac + 2 e⁻ (X = acac, acetylacetonato)", "ωB97M-V": 9.57, "PBE0-D3(BJ)": 8.97, "r²SCAN-D4": 9.45, "B2GP-PLYP-D3(BJ)": 9.46}], "agreement": {"margin": 0.05, "all methods": {"on_each_member's_sign": {"agree": 6, "disagree": 0}, "on_each_pair's_order": {"agree": 15, "disagree": 0}}, "PBE0-D3(BJ) against ωB97M-V": {"on_each_member's_sign": {"agree": 6, "disagree": 0}, "on_each_pair's_order": {"agree": 15, "disagree": 0}, "mean_difference": -0.238, "mean_absolute_difference_as_percent_of_the_mean_size": 2.3, "mean_absolute_difference_in_changes_between_members_as_percent_of_their_mean_size": 17.5}, "r²SCAN-D4 against ωB97M-V": {"on_each_member's_sign": {"agree": 6, "disagree": 0}, "on_each_pair's_order": {"agree": 15, "disagree": 0}, "mean_difference": -0.0167, "mean_absolute_difference_as_percent_of_the_mean_size": 1.5, "mean_absolute_difference_in_changes_between_members_as_percent_of_their_mean_size": 13.9}, "B2GP-PLYP-D3(BJ) against ωB97M-V": {"on_each_member's_sign": {"agree": 6, "disagree": 0}, "on_each_pair's_order": {"agree": 15, "disagree": 0}, "mean_difference": -0.16, "mean_absolute_difference_as_percent_of_the_mean_size": 1.4, "mean_absolute_difference_in_changes_between_members_as_percent_of_their_mean_size": 5.9}, "CCSD(T) against ωB97M-V": {"on_each_member's_sign": {"agree": 4, "disagree": 0}, "on_each_pair's_order": {"agree": 6, "disagree": 0}, "mean_difference": 0.085, "mean_absolute_difference_as_percent_of_the_mean_size": 0.7, "mean_absolute_difference_in_changes_between_members_as_percent_of_their_mean_size": 4.5}}}, {"quantity": "the threshold at 0 K of dissociative attachment, with the electron on what remains, in eV", "methods_and_checks": ["A threshold is the least energy that an electron has to bring for the parts at rest, with no barrier or resonance calculated, and a negative one means that the step gives out energy. Single points in PySCF, in a triple-zeta basis with diffuse functions (quadruple zeta for CCSD(T)), on ωB97X-D3(BJ) structures, with a shared spin–orbit shift and, unless the value is vertical, zero-point energy. A member may never have been made. Each ion has the lowest form that any start reached. Other isomers weren't searched for, and may lie lower. Thresholds of attachment aren't checked against measurements."], "members": [{"member": "e⁻ + CoF3 → CoF2⁻ + F (X = F)", "note": "In the reference determinant of CCSD(T), CoF2⁻ is a mixture of spins (⟨S²⟩ is 2.35, against 2.00 for a pure triplet), which makes CCSD(T) and B2GP-PLYP-D3(BJ) less sure.", "ωB97M-V": 0.96, "PBE0-D3(BJ)": 1.16, "r²SCAN-D4": 1.57, "B2GP-PLYP-D3(BJ)": 1.1, "CCSD(T)": 1.23}, {"member": "e⁻ + CoCl3 → CoCl2⁻ + Cl (X = Cl)", "note": "In the reference determinant of B2GP-PLYP-D3(BJ), CoCl2⁻ is a mixture of spins (⟨S²⟩ is 2.17, against 2.00 for a pure triplet), which makes B2GP-PLYP-D3(BJ) less sure.", "ωB97M-V": -0.92, "PBE0-D3(BJ)": -0.48, "r²SCAN-D4": 0.01, "B2GP-PLYP-D3(BJ)": -1.05, "CCSD(T)": -0.66}, {"member": "e⁻ + CoBr3 → CoBr2⁻ + Br (X = Br)", "note": "ωB97M-V is 0.38 eV from CCSD(T) for this value, so the main value is unsure.", "ωB97M-V": -1.65, "PBE0-D3(BJ)": -1.06, "r²SCAN-D4": -0.51, "B2GP-PLYP-D3(BJ)": -1.6, "CCSD(T)": -1.27}, {"member": "e⁻ + CoI3 → CoI2⁻ + I (X = I)", "note": "ωB97M-V is 0.53 eV from CCSD(T) for this value, so the main value is unsure.", "ωB97M-V": -2.42, "PBE0-D3(BJ)": -1.72, "r²SCAN-D4": -1.17, "B2GP-PLYP-D3(BJ)": -2.09, "CCSD(T)": -1.88}, {"member": "e⁻ + Co(OAc)3 → Co(OAc)2⁻ (rearranged) + OAc (X = OAc, acetato)", "note": "Co(OAc)2⁻ has 2 stretched or broken Co–O bonds (2.91 Å). So this value isn't comparable with an intact ion's. In the reference determinant of B2GP-PLYP-D3(BJ), Co(OAc)2⁻ is a mixture of spins (⟨S²⟩ is 2.39, against 2.00 for a pure triplet), which makes B2GP-PLYP-D3(BJ) less sure.", "ωB97M-V": 1.18, "PBE0-D3(BJ)": 0.9, "r²SCAN-D4": 1.53, "B2GP-PLYP-D3(BJ)": 0.85}, {"member": "e⁻ + Co(acac)3 → Co(acac)2⁻ + acac (X = acac, acetylacetonato)", "note": "The methods disagree on the spin of Co(acac)2⁻: the quintet is lower in B2GP-PLYP-D3(BJ), by up to 0.75 eV. The relaxed Co(acac)2⁻ is taken as the triplet in every method. The methods disagree on the spin of Co(acac)2⁻: the singlet is lower in B2GP-PLYP-D3(BJ), by up to 1.13 eV. The relaxed Co(acac)2⁻ is taken as the triplet in every method. Its own record has more doubts.", "ωB97M-V": 1.75, "PBE0-D3(BJ)": 1.46, "r²SCAN-D4": 2.13}]}]}